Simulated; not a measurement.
{"formula": "Sr2ZnN2", "space_group": "I4/mmm", "property": "point defect", "of": {"defect": "Mn on Zn's site"}, "method": {"name": "HSE06 supercell at one k-point, with the atoms held where r²SCAN left them after a search in PBEsol, and corrected for its size", "program": "VASP 6.6.1, with our DFT code for the band gap and the permittivities, and pydefect 0.10.1 for the correction", "known_error": "Twelve levels of V to Ni in five semiconductors, none an oxide or halide, lay 0.2 eV too near the valence band on average and up to 0.75."}, "notes": ["Where Mn has a partly filled d or f shell, its levels are less sure, since its structures and spins come from semilocal functionals, and a hybrid too can misplace such a shell.", "Only the nearest neighbours are listed, so longer bonds may be left out.", "The remaining notes are on the crystal's structure and ground state.", "The gap in r²SCAN is typically 20 to 30% too narrow, by our tests."], "caution": "Some of these results are doubtful; see the notes after them.", "values": {"host_band_gap_eV": 1.67, "stable_charges": [1, 0, -1], "transition_levels": [{"charges": "+1/0", "above_valence_band_eV": 0.68, "below_conduction_band_eV": 0.99}, {"charges": "0/-1", "above_valence_band_eV": 0.78, "below_conduction_band_eV": 0.89}]}, "structure": {"cell": {"a": 3.853, "c": 12.773}, "sites": [["Sr", "4e", 0, 0, 0.3415], ["Zn", "2a", 0, 0, 0], ["N", "4e", 0, 0, 0.1425]], "relaxed_in": "r²SCAN", "starting_structure": "a measured one from the Crystallography Open Database"}, "ground_state": {"method": "r²SCAN", "program": "our DFT code", "energy_above_hull_meV_per_atom": 0, "magnetic_order": "none"}, "notes_on_the_results": {"notes": ["Charges from +3 to −3 were calculated, in a supercell of 60 atoms whose images lie 10.9 Å apart. There, at one mean-value k-point, away from Γ, VASP relaxed 32 defect structures with PBEsol, and then, with r²SCAN, the best at each charge that the defect held. A relaxation stops, often at its first step in the second functional, once it is predicted to gain under 4 meV more in the first or 8 meV in the second, and that gain is counted. One that runs out of steps may have up to 50 meV left. The size correction (after Kumagai and Oba) uses a static permittivity of 15.4.", "VASP then ran HSE06 on three of the defect's structures and on the perfect cell, with the atoms held. Those are the states that were stable in r²SCAN or might become so, with any other spin that lay lowest in PBEsol but that neither of the two could hold, and the hybrid hasn't tested any other charge. The valence-band top is the perfect cell's highest level, moved by r²SCAN's step from its k-point to the true top, and the gap of 1.7 eV is HSE06's by our DFT code.", "As the Fermi level rises through the gap, the defect's charge goes from +1 to 0, then −1. (+1/0) lies 0.68 eV above the valence-band top and 0.99 eV below the conduction-band bottom. (0/−1) lies 0.78 eV above the valence-band top and 0.89 eV below the conduction-band bottom.", "Counting from the valence-band top, the study from r²SCAN's energies, in the same gap, has (+1/0) at 0.64 eV; (0/−1) at 1.38 eV.", "At a charge of +1, with two unpaired electrons and 79% of the atoms' spin on one Mn, it has 2 N at 1.73 Å, where Zn had 2 N at 1.82 Å. At a charge of 0, with one unpaired electron and 83% of the atoms' spin on one Mn, it has 2 N at 1.73 Å, where Zn had 2 N at 1.82 Å. At a charge of −1, with four unpaired electrons and 98% of the atoms' spin on one Mn, it has 2 N at 1.88 Å, where Zn had 2 N at 1.82 Å.", "In r²SCAN another spin lay about as low at a charge of 0. The hybrid may not have been run with that spin, so such a charge may be more stable than it seems here.", "The charge 0 is stable by only 0.05 eV, which is within this method's error, so it may not be stable at all."]}, "run_times": {"this_property": ["Our DFT code, r²SCAN single point (5 atoms, 100 k-points): 5 s on 4 vCPUs (AMD EPYC).", "Our DFT code, HSE06 single point with band energies (5 atoms, 147 k-points, bands at 3 k-points): 39 s on 16 vCPUs (AMD EPYC).", "Our DFT code, r²SCAN single point with band energies (5 atoms, 243 k-points, bands at 4 k-points): 7 s on 4 vCPUs (AMD EPYC).", "Our DFT code, r²SCAN DFPT Γ-point phonons, permittivity and Born charges with their ground state (5 atoms, 243 k-points, further k-points of its own for the field's response): 18 s on 16 vCPUs (AMD EPYC).", "pydefect, finite-size charge corrections, 33 runs: 1 to 3 s each on 4 vCPUs, summing to 78 s.", "Its runs, timed or not, include those on the perfect crystal, and the semilocal search for the defect's structures."]}}